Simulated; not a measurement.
{"formula": "Sc2Pd3In2", "space_group": "R-3m", "property": "relaxed structure and formation energy", "method": {"name": "r²SCAN", "program": "dft", "known_error": "On alloys and other crystals with few anions or none in our tests, it missed measured formation enthalpies by 0.05 eV per atom and volumes by 1.5% on average. Its competing phases and elements may have used any of our builds. Put on one zero, their energies agreed within 0.13 meV per atom in nine of ten, but about one magnetic run in fifty ended in another state."}, "notes": ["A learned potential took the relaxation's first steps, and DFT finished it. No distortion of lower symmetry was looked for, except any that an order of spins or orbitals brings, so the crystal may be unstable against one.", "The hull is built from a list of measured and predicted phases of these elements, in the same method. Most of those were relaxed by a learned potential and then loosely by DFT, which in a few left the potential's cell as it was.", "In our tests the cohesive energies of 22 transition metals missed by 0.4 eV per atom on average, and a compound carries its elements' errors in proportion.", "The states at the Fermi level are averaged over about 0.1 eV.", "A label such as Pd1 counts that element's sites, in the structure's order.", "The formation energy is relative to hcp Sc (ferromagnetic in r²SCAN, unlike the real metal; the moments lower that metal by about 40 meV per Sc atom), fcc Pd (ferromagnetic in r²SCAN, unlike the real metal; the moments lower that metal by about 10 meV per Pd atom) and tetragonal In.", "Our list of phases has no other structure of this formula, so none was compared."], "values": {"formation_energy_eV_per_atom": -0.787, "energy_above_hull_meV_per_atom": 66, "cohesive_energy_eV_per_atom": 4.38, "band_gap_eV": 0.0, "states_at_fermi_level_per_eV_per_atom": 0.34, "unenhanced_sommerfeld_coefficient_mJ_per_K2_per_mol_of_atoms": 0.8, "density_g_per_cm3": 7.9, "volume_Å3_per_atom": 19.17, "magnetic_order": "none", "dimensions_of_bonding": 3, "is_polar": false, "nearest_neighbours_Å": {"Pd–In": 2.71, "Sc–Pd": 2.72}, "neighbours": {"Sc": "7 Pd (1 at 2.72, 3 at 2.76 and 3 at 2.90 Å), 3 In at 3.18 Å and 3 Sc at 3.44 Å", "Pd1": "2 In at 2.76 Å, 6 Sc at 2.90 Å and 6 Pd at 3.16 Å", "Pd2": "4 In (1 at 2.71 and 3 at 2.91 Å), 4 Sc (1 at 2.72 and 3 at 2.76 Å) and 3 Pd at 3.16 Å", "In": "5 Pd (1 at 2.71, 1 at 2.76 and 3 at 2.91 Å), 3 In at 3.13 Å and 3 Sc at 3.18 Å"}, "lowest_mixture_of_other_formulas": [{"formula": "ScPd2In", "space_group": "Fm-3m", "share_of_atoms": 0.571, "formation_energy_eV_per_atom": -0.882, "structure_is_from": "the Materials Project"}, {"formula": "ScPdIn", "space_group": "P-62m", "share_of_atoms": 0.429, "formation_energy_eV_per_atom": -0.814, "structure_is_by_analogy": true}], "energy_above_that_mixture_meV_per_atom": 66}, "structure": {"cell": {"a": 4.664, "c": 21.376}, "sites": [["Sc", "6c", 0, 0, 0.3833], ["Pd", "3a", 0, 0, 0], ["Pd", "6c", 0, 0, 0.256], ["In", "6c", 0, 0, 0.1291]], "relaxed_in": "r²SCAN", "before_relaxation": {"source": "a calculated one from the Alexandria database", "space_group": "R-3m", "cell": {"a": 4.694, "c": 21.594}, "sites": [["Sc", "6c", 0, 0, 0.3828], ["Pd", "3a", 0, 0, 0], ["Pd", "6c", 0, 0, 0.256], ["In", "6c", 0, 0, 0.1288]]}}, "notes_on_the_results": {"notes": ["No lower state came from starting with parallel or opposed spins."]}, "run_times": {"relaxation_and_ground_state": ["The learned potential PET-MAD, first guess at the structure, which DFT may not use (7 atoms): 17 s on 4 vCPUs (Intel Xeon).", "r²SCAN single point, 7 runs: from 8 s (7 atoms, 256 k-points, light settings) to 17 s (14 atoms, 128 k-points, spin-polarised, light settings) on 4 vCPUs (AMD EPYC), summing to 85 s.", "r²SCAN single point, 2 runs (14 atoms, 128 k-points, spin-polarised, light settings): 14 to 15 s each on 16 vCPUs (AMD EPYC).", "r²SCAN relaxation (7 atoms, 320 k-points, 4 steps): 16 s on 4 vCPUs (AMD EPYC).", "r²SCAN single point with band energies (7 atoms, 392 k-points, bands at 168 k-points): 22 s on 4 vCPUs (AMD EPYC).", "Together these used 17 vCPU-minutes."]}}